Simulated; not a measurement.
{"formula": "Al2VO5", "space_group": "Cmcm", "property": "orbital make-up of the electronic states", "method": {"name": "r²SCAN+U (U = 1 eV on V), with Löwdin's projections of the states", "program": "our DFT code", "known_error": "In our tests on eleven compounds of Cr to Ni, VASP's U, which acts on other orbitals than our DFT code's, gave the d states 1 to 9 points more of the valence edge, in one made the lowest empty state another band's, and moved the d states' centre up by up to 0.4 eV and the anion's p down by up to 0.6 in the five where those were compared, while another choice of orbitals often changes a share by 10 to 60% of itself."}, "notes": ["Our DFT code projects the states on free atoms' orbitals, made orthogonal by Löwdin's method, and our own script averages over energy, so counts and shares are approximate.", "A shell's centre is the mean energy of the middle 80% of its filled states, over all its element's atoms, and its marks are the means around their 10% and 90% points. Its count includes its share of the bonds, so a formally empty shell has one too.", "What a shell has below the lowest energy that is counted, as in the 2s bands of N, O and F, is left out, so its count can be short.", "Energies are from the valence-band top, and states are counted down to −12 eV. A shell may have gaps between its marks, so its centre is a mean and needn't be a level. Weight in a distant band can pull a mark far out, and the centre too.", "The U lowers the filled states of the shell that it acts on and raises the empty ones, so these figures depend on its size.", "The shares of the highest filled and the lowest empty state are means over any states that are degenerate with them. Those within 0.3 eV can differ, since a flatter band nearby can outweigh that state.", "The rest of the states lies in shells that aren't named, such as most elements' outer s, or in no orbital, as between the atoms. Most metals' empty p shells aren't projected on, so their neighbours' counts and shares take in part of that weight.", "The remaining notes are on the crystal's structure and ground state.", "r²SCAN+U can choose the wrong magnetic order, or give one to a crystal that really has none.", "A U can give moments to a compound with one d electron that really has none, as it does the metal SrVO₃, and VO₂, whose ions really pair."], "caution": "The crystal's structure or ground state is in some doubt; see the notes after the results.", "values": {"filled_shells": {"Al 3p": {"electrons_per_atom": 0.6, "centre_eV": -5.32, "lower_mark_eV": -6.9, "upper_mark_eV": -3.0}, "V 3d": {"electrons_per_atom": 2.9, "centre_eV": -3.77, "lower_mark_eV": -6.6, "upper_mark_eV": -0.2}, "O 2p": {"electrons_per_atom": 5.1, "centre_eV": -4.17, "lower_mark_eV": -6.7, "upper_mark_eV": -2.2}}, "shares_within_0.3_eV_of_the_valence_band_top_percent": {"V 3d": 71, "O 2p": 25, "Al 3p": 2, "the rest": 3}, "shares_within_0.3_eV_of_the_conduction_band_bottom_percent": {"V 3d": 79, "O 2p": 19, "Al 3p": 1, "the rest": 1}, "shares_of_the_highest_filled_state_percent": {"V 3d": 66, "O 2p": 30, "the rest": 3}, "shares_of_the_lowest_empty_state_percent": {"V 3d": 84, "O 2p": 14, "Al 3p": 2, "the rest": 1}, "other_spins_edge_below_the_valence_band_top_eV": 1.56, "other_spins_edge_above_the_conduction_band_bottom_eV": 0.86, "top_and_bottom_have_opposite_spins": false}, "structure": {"cell": {"a": 3.546, "b": 9.329, "c": 9.71}, "sites": [["Al", "8f", 0, 0.1411, 0.0552], ["V", "4c", 0, 0.8209, 0.25], ["O", "4c", 0, 0.2468, 0.25], ["O", "8f", 0, 0.0451, 0.6158], ["O", "8f", 0, 0.3122, 0.569]], "relaxed_in": "r²SCAN+U (U = 1 eV on V)", "starting_structure": "a calculated one from the Alexandria database"}, "ground_state": {"method": "r²SCAN+U", "program": "our DFT code", "energy_above_hull_meV_per_atom": 39, "magnetic_order": "ferromagnetic", "kind_of_order_is_decided_in_this_method": false}, "notes_on_the_results": {"notes": ["The remaining notes are on the crystal's structure and ground state.", "The magnetic order is undecided, since the lowest states are too close to rank with confidence.", "The gap depends on the order: in r²SCAN+U and on the same k-points, another state, with opposed spins and no net moment, has a gap that is 0.11 eV wider.", "The electrons with a U may settle in several states, and this is the lowest that a search found in this cell."]}, "run_times": {"this_property": ["Our DFT code, r²SCAN+U single point with density of states (16 atoms, 243 k-points, 1,734-point k-mesh for the density of states, spin-polarised): 50 s on 16 vCPUs (AMD EPYC)."]}}